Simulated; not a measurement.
{"formula": "Pd16S7", "space_group": "I-43m", "property": "barrier to an atom's migration", "of": {"atom": "S", "mechanism": "vacancy", "path": "the easiest"}, "method": {"name": "r²SCAN in a supercell, on paths from nudged elastic bands in the learned potential PET-MAD", "program": "The DFT code, with UPET 0.3.1 and ASE 3.30 for the paths", "known_error": "Nonmetals' vacancies in metals weren't tested against measurements, but plain r²SCAN missed 15 measured barriers of other vacancies by 0.12 eV on average."}, "notes": ["The barrier is the least energy, above the lowest form of one isolated vacancy, at which the hops that were found join into an endless path. The energy to make the vacancy, its binding to other defects, and zero-point motion are left out.", "The supercell has 46 atoms and repeats every 9.0 Å, with the crystal's lattice held. The vacancy is neutral, since the crystal is a metal.", "The potential's own figures and the size corrections come from structures that the learned potential PET-MAD relaxed and DFT didn't. The potential was trained on r²SCAN.", "Each energy has its own size correction, for the strain between the defect and its periodic copies, which the potential finds in a cell of 184 atoms.", "An element's sites are numbered in the order in which the structure lists them.", "The search follows a limited number of forms and hops, and can miss a lower path.", "Fixed settings of the search for hops, unless a run says otherwise: BFGS relaxes the defect's forms to 0.015 eV/Å or for 150 steps, whichever comes first. Each hop is first relaxed halfway along, in up to 5 of the roomiest ways past the atoms in between. Only hops that may bear on a barrier, and a few more, get a band, by one of those ways. Another way gets one only if its middle lies below that band's top, so a lower way can be missed. A band starts with 5 to 9 images between its ends, and has springs of 1 eV/Å² and the improved tangent. FIRE moves it to 0.3 eV/Å or for 25 steps, and then, with its top image climbing and looser limits for the others, to 0.04 eV/Å or for 80 steps. A band that passes a resting place is split there. A top image that hasn't settled is then moved on its own, by BFGS. A hop is given up if its ends relax to other places, if over 0.12 eV/Å is left on its top image, or if an atom jumps over 2.2 Å between images. In a larger cell BFGS relaxes each form and saddle to 0.01 eV/Å or for 110 steps, with a saddle kept from moving along its band. Any band still running 120 minutes into the search is stopped, and so is any relaxation at 180 minutes.", "Fixed settings of DFT's correction of a hop: it takes up to 10 quasi-Newton steps, which start from the potential's force constants and move no atom over 0.2 Å. They end once the next is predicted to change the energy by under 0.02 eV, or 0.06 after the last that is allowed, and that change is added. A saddle whose first forces reach 0.15 eV/Å (rms) is also tested by a step off it, if any step is left."], "caution": "Some of these results are doubtful; see the notes after them.", "values": {"barrier_eV": 0.51, "path_crosses_the_crystal": "in all three directions", "hops_calculated_in_DFT": [{"between": "S1 and S2", "length_Å": 3.67, "direction": "along ⟨211⟩", "saddle_above_the_lowest_form_eV": 0.51}], "energy_above_the_lowest_form_eV": {"S1": 0.0, "S2": 0.02}, "neighbours_of_the_moving_atom": {"at_the_limiting_saddle": "5 Pd at 2.29 to 2.52 Å", "nearest_other_atom_there": "Pd at 3.04 Å", "nearest_Pd_there_had_they_not_moved": "2.14 to 2.53 Å", "nearest_Pd_when_it_is_on_its_lattice_site": "6 at 2.32 to 2.50 Å"}, "size_correction_in_the_barrier_eV": 0.05, "by_the_learned_potential_alone": {"barrier_eV": 0.57, "energies_along_the_limiting_hop_without_size_correction_eV": [0.05, 0.07, 0.14, 0.07, 0.0, 0.0, 0.0, 0.0, 0.0, 0.54, 0.55, 0.22, 0.0], "limiting_hop_bows_by_Å": 0.5}}, "structure": {"cell": {"a": 8.986}, "sites": [["Pd", "8c", 0.1159, 0.1159, 0.1159], ["Pd", "24g", 0.1692, 0.1692, 0.4175], ["S", "6b", 0, 0.5, 0.5], ["S", "8c", 0.3438, 0.3438, 0.3438]], "relaxed_in": "r²SCAN", "starting_structure": "a measured one from the Crystallography Open Database"}, "ground_state": {"method": "r²SCAN", "program": "dft", "energy_above_hull_meV_per_atom": 0, "magnetic_order": "none"}, "notes_on_the_results": {"notes": ["As the potential relaxes it, without DFT, the vacancy is lowest at S2. It is 0.03 eV higher at S1.", "The potential's figures are counted from its own lowest form, which it puts 0.03 eV below the one that is lowest in r²SCAN.", "In the potential, and before any correction for the cell's size, the limiting hop has a resting place on the way, 0.55 eV below the saddle.", "On the potential's vacancy and saddle, r²SCAN found forces of 0.11 eV/Å (rms). Relaxing them in r²SCAN moved atoms by up to 0.20 Å. That took 1 step for the vacancy and 1 step for the saddle.", "Of 5 candidate hops, the potential has a finished band for 1. Those with no finished band include one from S1 to S2, of 4.59 Å along ⟨221⟩, whose roughly relaxed middle lies at 1.42 eV.", "In the supercell the potential has 0.55 eV for the saddle that limits its own easiest path, and on the same structures, with no atom moved, a second potential, PET-OMat, has 0.30 eV."]}, "run_times": {"this_property": ["The learned potential PET-MAD, relaxations and nudged elastic bands for a vacancy's hops, then single points of the smaller cell in PET-OMat (45 atoms, at least 1 path, minima and saddles relaxed again with 183 atoms): 11 min on 16 vCPUs (AMD EPYC).", "The learned potential PET-MAD, finite-difference Hessian to precondition DFT's steps, 3 runs (45 atoms): 32 to 37 s each on 4 vCPUs (AMD EPYC), summing to 1.7 min.", "r²SCAN single point, 6 runs (45 atoms, 5×5×5 k-mesh): 42 s to 3.2 min each on 16 vCPUs (AMD EPYC), summing to 9.6 min.", "Together these used 5.6 vCPU-hours."]}}